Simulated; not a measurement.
{"fragment": "CH3NHC", "formula": "C2H4N", "face": "Cu(111)", "about": "Part of a network of reactions for the thermal atomic layer deposition of Cu on itself. The slab was cut from the crystal at rev-vdW-DF2's lattice (a = 3.608 Å), and is 6.2 Å thick, with its lowest 50% of atoms held. In rev-vdW-DF2's tests of this slab with Cl, CO and an adatom, a finer k-mesh than the energies' moved an energy of adsorption by up to 0.02 eV (1.4%), a wider cell (where the site was the same) by 0.03 eV (2.2%), and more held layers by 0.04 eV (3.0%), where the percentages are of those energies' mean size.", "method": "Plane-wave PAW DFT. rev-vdW-DF2 made the structures and vibrations, from starts that learned potentials proposed, and r²SCAN+rVV10, optB88-vdW and RPBE are single points on those structures. optB88-vdW is close kin to rev-vdW-DF2, so their agreement shows little, and RPBE has no dispersion, so it binds large fragments too weakly. A star marks what is adsorbed. Each fragment is alone in its cell on a clean face, where a film that grows is crowded and rough. Energies are electronic, with no zero-point energy unless they say so. The slab is Cu64, with its lowest 32 atoms held, in a cell of 0.90 nm² by 25 Å, with a dipole correction. Its k-mesh is 2×2 shifted for structures and 4×4 shifted for energies, which are extrapolated from a Gaussian smearing of 0.2 eV. Each energy had a search for lower electronic states. rev-vdW-DF2's also tested for a magnet, and the other methods have spin only where it found one. Free molecules and solids were relaxed in rev-vdW-DF2 too, in cells and meshes of their own, and each method has one cutoff for them and the slab. Atoms count as bonded within 1.22 times the sum of their covalent radii plus 0.1 Å, and hollows of different stacking aren't told apart. Wavenumbers are with the slab held still, so by the reduced mass the stretch of a bond to one of its atoms is too low, by up to about half where that atom is much the lighter.", "search": "The learned potential PET-MAD relaxed 112 starts, which were made by docking it at random sites. It then tried 64 changes to the lowest. Another learned potential relaxed 144 more starts. DFT relaxed 5 of the proposed structures.", "known_errors": ["Against 9 binding energies of H, O and small molecules on Ru, Rh and Ir, derived from measurements, the mean absolute error was 0.33 eV (29% of the mean size) in rev-vdW-DF2, 0.49 (43%) in r²SCAN+rVV10, 0.33 (29%) in optB88-vdW and 0.29 (25%) in RPBE. In rev-vdW-DF2, all of them were too strong. RPBE's error is mostly that of NH₃ and two alkanes, which it binds too weakly or not at all. In rev-vdW-DF2, 7 differences between them of over 0.2 eV (0.61 on average) were 25% off, and 100% had the right sign. So rev-vdW-DF2 missed our pass mark (0.2 eV and 25%, with differences under 50% off and 85% right in sign). Trends between faces are barely tested. No measured case had a halogen, a precursor or a large ligand, or was on Mo or a compound.", "A random 75 early fragments were searched again, about three times as hard and from another seed. In rev-vdW-DF2 that found a state over 0.1 eV lower (3% of a mean formation energy) in 6 of them, by at most 0.8 eV. The larger ones among them had had about 50 to 65 starts on PET-MAD, where later ones have 112."], "formation_energy_eV": {"reaction": "2 CH4(g) + NH3(g) → CH3NHC* + 3.5 H2(g)", "rev-vdW-DF2": 3.01, "r²SCAN+rVV10": 3.18, "optB88-vdW": 2.99, "RPBE": 3.93, "range": "0.94 eV, 29% of their mean size (0.19 eV without RPBE)", "signs": "agree"}, "in_rev-vdW-DF2": {"bonded": "C to 3 Cu", "bonds_to_the_slab_Å": {"C1–Cu(s)": [1.91, 1.92, 2.07]}, "own_bonds_Å": {"C1–N2": 1.32, "N2–H3": 1.02, "N2–C4": 1.46, "C4–H5": 1.1, "C4–H6": 1.1, "C4–H7": 1.1}, "bader_charge_e": -0.23, "bader_charges_e": {"C1": 0.08, "N2": -1.12, "H3": 0.39, "C4": 0.33, "H5": 0.03, "H6": 0.02, "H7": 0.04}, "work_function_eV": {"clean": 5.02, "with_it": 3.87}, "d_band_centre_of_the_bonded_atoms_when_clean_eV": -2.44, "largest_move_of_a_slab_atom_Å": 0.12, "wavenumbers_cm-1": "56 72 101 137 239 287 366 491 609 966 1086 1124 1320 1386 1418 1432 1464 2927 2991 3035 3382", "poses_and_their_eV_above_it_on_the_structures_mesh": [["C to 3 Cu", 0.0], ["C to 3 Cu", 0.04], ["C to 3 Cu", 0.11]], "structure_Å": "C1 0.00 0.00 1.30; N2 -0.07 0.09 2.62; H3 -0.57 -0.64 3.14; C4 0.59 1.13 3.41; H5 1.67 0.95 3.45; H6 0.18 1.13 4.43; H7 0.41 2.10 2.93; Cu(s) -0.24 -1.46 0.08; Cu(s) -1.46 0.82 0.08; Cu(s) 1.13 0.91 0.06"}, "run_times": ["a search for a fragment's poses with the learned potential PET-MAD (71 atoms): 397 s on 16 vCPUs (AMD EPYC).", "relaxations with a learned potential, and not DFT (71 atoms): 24 s on one shared H100.", "rev-vdW-DF2 relaxation of a slab, 6 runs (64 to 71 atoms): 33 to 564 s each on 16 vCPUs (AMD EPYC, Intel Xeon).", "rev-vdW-DF2 single point on a slab, with a search for lower electronic states, 3 runs (64 to 71 atoms): 22 to 585 s each on 16 vCPUs (AMD EPYC, Intel Xeon).", "r²SCAN+rVV10 single point on a slab, with a search for lower electronic states, 2 runs (64 to 71 atoms): 210 to 392 s each on 16 vCPUs (AMD EPYC, Intel Xeon).", "optB88-vdW single point on a slab, with a search for lower electronic states, 2 runs (64 to 71 atoms): 73 to 189 s each on 16 vCPUs (Intel Xeon).", "RPBE single point on a slab, with a search for lower electronic states, 2 runs (64 to 71 atoms): 50 to 73 s each on 16 vCPUs (AMD EPYC).", "rev-vdW-DF2 force constants of an adsorbate by finite differences in the DFT code, 2 runs (71 atoms): 501 to 952 s each on 16 vCPUs (AMD EPYC, Intel Xeon)."]}